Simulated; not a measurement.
{"formula": "Ba6SbB3S12", "space_group": "P2_1/c", "property": "a calculation that gave no result", "of": "relaxed structure and ground state", "method": {"name": "HSE06", "program": "VASP 6.6.1", "in_general": "The crystal is relaxed with density functional theory in VASP, a plane-wave PAW code, using HSE06, a hybrid functional with a quarter of exact exchange at short range, with spin. DFT starts from a learned potential's guess (PET-MAD or PET-OMat) where that lies near the starting structure, and from the starting structure too where the guess goes far. A few collinear magnetic orders are tried wherever a moment survives, and the relaxation keeps the starting symmetry unless such an order lowers it. All this is at 0 K, for perfectly ordered crystals, without zero-point energy, spin–orbit coupling, a Hubbard U or long-range dispersion forces. VASP gives the energies, forces and stresses, and our own optimiser moves the atoms and the cell, with the stress corrected for the finite cutoff."}, "notes": ["Its times may leave out other runs that it had begun."], "structure": {"relaxed_in": null, "starting_structure": "a measured one from the Crystallography Open Database", "before_relaxation": {"space_group": "P2_1/c", "cell": {"a": 12.925, "b": 21.139, "c": 8.419, "beta": 101.74}, "sites": [["Ba", "4e", 0.0126, 0.159, 0.3737], ["Ba", "4e", 0.1091, 0.6313, 0.6559], ["Ba", "4e", 0.2638, 0.0829, 0.0563], ["Ba", "4e", 0.2687, 0.0124, 0.5466], ["Ba", "4e", 0.3694, 0.6373, 0.403], ["Ba", "4e", 0.4865, 0.667, 0.9672], ["Sb", "4e", 0.2602, 0.2471, 0.2368], ["B", "4e", 0.0562, 0.0051, 0.7679], ["B", "4e", 0.2359, 0.7206, 0.0245], ["B", "4e", 0.4715, 0.5309, 0.734], ["S", "4e", 0.0785, 0.0196, 0.2357], ["S", "4e", 0.0914, 0.0843, 0.7092], ["S", "4e", 0.1116, 0.2049, 0.0375], ["S", "4e", 0.1332, 0.7378, 0.3924], ["S", "4e", 0.1647, 0.5492, 0.3426], ["S", "4e", 0.2311, 0.6351, 0.0287], ["S", "4e", 0.2633, 0.1532, 0.4149], ["S", "4e", 0.3364, 0.5559, 0.7263], ["S", "4e", 0.3461, 0.7396, 0.6566], ["S", "4e", 0.4083, 0.2063, 0.1268], ["S", "4e", 0.4335, 0.4127, 0.3144], ["S", "4e", 0.4939, 0.5497, 0.2012]]}}, "notes_on_the_results": {"notes": ["The cell is over our size limit for HSE06 in VASP, which counts its volume, electrons and k-points."]}, "run_times": {"this_calculation": ["The learned potential PET-MAD, first guess at the structure, which DFT may not use (88 atoms): 20 s on 4 vCPUs (AMD EPYC).", "VASP, r²SCAN single point, 2 runs (88 atoms): 64 min (4 k-points, spin-polarised, light settings) and 70 min (12 k-points) on 16 vCPUs (AMD EPYC).", "The learned potential PET-OMat, finite-difference Hessian to precondition DFT's relaxation (88 atoms): 60 s on 4 vCPUs (AMD EPYC).", "VASP, r²SCAN relaxation (88 atoms, 4 k-points, 3 steps): 64 min on 32 vCPUs (AMD EPYC).", "Together these used 70 vCPU-hours."]}}